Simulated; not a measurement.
{"series": "Selective deposition: HfCpCl₃ [trichloro(cyclopentadienyl)hafnium], after each inhibitor, on two surfaces. The first is bare W(110), and the second is amorphous Si₃N₄ with 4.3 NH₂ and 4.3 NH per nm²", "what_changes": "the inhibitor", "about": "These values are gathered from the members' own records, and the series may have further members that aren't given here. A pair of members is compared in the methods that have both. The methods disagree on it if two put it in opposite orders, each by more than any stated margin, and it's otherwise too close to tell if one is within that margin. Signs are counted likewise. A percentage is null where the mean size is within the margin. Agreement between methods doesn't show that they're right.", "quantities": [{"quantity": "the inhibitor's binding energy on the first clean surface less that on the second, in eV, which is negative where the first binds it more strongly", "methods_and_checks": ["Plane-wave PAW DFT, on periodic slabs. Learned potentials quenched any glass and proposed the poses and paths, and r²SCAN+rVV10 refined the lowest, so it gives the structures, bond lengths and charges. The other functionals' energies are single points on those structures, with hybrids only where the slab has a gap. A lower pose or path may exist, and only a few sorts of first reaction were searched. This method's transition states missed our check against measurements: r²SCAN+rVV10 put 18 of 19, mostly of small molecules on silicon and metals, lower against the gas than experiments do, and was off by 0.38 eV on average (76% of their mean size, or 3.7 decades in a rate at 250 °C), and rev-vdW-DF2 by 0.30 eV (59%). A second check judged r²SCAN+rVV10's mean errors by pass marks that we fixed beforehand. Its measurements are mostly of small molecules, and its desorptions mostly of weakly bound ones, near 200 K. The 55 free-energy barriers to desorption from metals were 22% off, mostly too high, which passes, but is no better than guessing one value for all (rev-vdW-DF2 was 30% off, mostly too low, and misses). Without Au and Ag r²SCAN+rVV10's error is 32%, which would miss. The 31 on bare oxides and graphite were 18% off, which passes (rev-vdW-DF2 was 29% off, and misses). The 20 prefactors of desorption were 1.5 decades off, mostly too high, which only just passes, but is no better than guessing one value for all. The 16 free-energy barriers to a first reaction on metals were 26% off, mostly too low, which misses (rev-vdW-DF2 was 26% off, mostly too low, and misses). The 14 free-energy barriers to a layer's decomposition on metals were 51% off, mostly too high, which misses, and is no better than guessing one value for all (rev-vdW-DF2 was 50% off, and misses). The worst was four times too high, in a perfect layer that left its fragments no free site, and 3 more layers gave no value. The 10 chances that a precursor reacts at a collision were 4.2 decades off, too high in 8, which misses, and is no better than guessing one value for all (rev-vdW-DF2 was 4.0 decades off, too high in 8, and misses). About half of those references are our estimates from the dose that saturates a face, whereas the calculation is for its best site. The 12 chances that H₂ or CH₄ reacts at a collision with a metal were 1.6 decades off, too high in 12, which passes (rev-vdW-DF2 was 1.0 decades off, too high in 10, and passes). The 43 full layers' densities were 27% off, which misses. On metals the outcome was right for 42 of 43 molecules that react on heating, and 18 of 27 that leave whole, which misses. Another 5 of its slowest cases hadn't ended. No rate was checked for a precursor of Mo, Ru or Hf, on a native oxide, or for any precursor on a layer. These are calculated steps on ideal slabs, and no forecast of whether or where a film grows, even where the methods agree. A rule that we built on such steps called 22 of 50 published cases of selective deposition rightly (44%), where always saying “no selectivity” gets 25."], "members": [{"member": "AcOH [acetic acid]", "note": "Its binding on W(110) has these doubts. The bound molecule has a bond far longer than in the gas (C–O, by 21%), so it's only loosely called whole.", "r²SCAN+rVV10": -1.1, "rev-vdW-DF2": -0.89, "optB88-vdW": -0.79}, {"member": "BuSH [butanethiol]", "r²SCAN+rVV10": -1.39, "rev-vdW-DF2": -1.16, "optB88-vdW": -0.95}, {"member": "Hacac [acetylacetone (enol)]", "r²SCAN+rVV10": -2.4, "rev-vdW-DF2": -1.94, "optB88-vdW": -1.57}, {"member": "SiMe₂(NMe₂)₂ [bis(dimethylamino)dimethylsilane]", "r²SCAN+rVV10": -1.19, "rev-vdW-DF2": -0.94, "optB88-vdW": -0.69}, {"member": "SiMe₃(NMe₂) [(dimethylamino)trimethylsilane]", "r²SCAN+rVV10": -0.67, "rev-vdW-DF2": -0.47, "optB88-vdW": -0.28}, {"member": "aniline", "r²SCAN+rVV10": -2.79, "rev-vdW-DF2": -2.38, "optB88-vdW": -1.93}], "agreement": {"margin": 0.05, "all methods": {"on_each_member's_sign": {"agree": 6, "disagree": 0}, "on_each_pair's_order": {"agree": 14, "disagree": 1}}, "rev-vdW-DF2 against r²SCAN+rVV10": {"on_each_member's_sign": {"agree": 6, "disagree": 0}, "on_each_pair's_order": {"agree": 14, "disagree": 0, "too_close_to_tell": 1}, "mean_difference": 0.293, "mean_absolute_difference_as_percent_of_the_mean_size": 18.4, "mean_absolute_difference_in_changes_between_members_as_percent_of_their_mean_size": 13.1}, "optB88-vdW against r²SCAN+rVV10": {"on_each_member's_sign": {"agree": 6, "disagree": 0}, "on_each_pair's_order": {"agree": 14, "disagree": 1}, "mean_difference": 0.555, "mean_absolute_difference_as_percent_of_the_mean_size": 34.9, "mean_absolute_difference_in_changes_between_members_as_percent_of_their_mean_size": 28.1}}}]}